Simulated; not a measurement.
{"title": "The residual resistivity of Ir (fcc) with Mo on sites of Ir, 5.8 for each 100 of all its sites", "composition, at.%": {"Ir": 94.2, "Mo": 5.8}, "the perfect crystal": "Ir (fcc), Fm-3m (225)", "series": ["The residual resistivity of Ir (fcc) with Mo on sites of Ir", "The residual resistivity of Ir (fcc) with defects, about 6 for each 100 of all the crystal's sites", "The residual resistivity of metals with Mo on sites of the host, about 6 for each 100 of all the crystal's sites"], "method": "The Kubo–Greenwood formula, summed by our own script on the levels and velocities of plane-wave PAW DFT in VASP 6.6.1, in r²SCAN, PBEsol and LDA, all on structures that PBEsol relaxed at 400 eV on 2×2×2 k-points. Each method has one self-consistent run on each cell, on 8 other inequivalent k-points, at 400 eV, with a Gaussian smearing of 0.1 eV and the PBE PAW datasets Mo and Ir. The runs have no spin, and no moments were tried. A periodic cell conducts perfectly by itself, so each one's conductivity, as a mean over directions, was summed with an added scattering rate η of 0.1 to 0.5 eV (a Lorentzian's half width), and fitted to 1/(ρ + aη) + cη. The result is the cells' mean ρ, and the extrapolation is our own. The atoms are at rest, so it leaves out phonons, as well as grain boundaries, surfaces, spin–orbit coupling and localisation beyond the cell.", "structures found by": "Three supercells of different shapes each had 208 Ir sites. In each, 12 random Ir atoms were replaced by Mo. Each cell was shaken and relaxed on the learned potential PET-MAD, and PBEsol then relaxed its atoms and its cell. The disorder is frozen in, and wasn't annealed. We didn't calculate whether the crystal would hold so much, or would hold it in this form, so a real film may instead have other defects, clusters or a second phase.", "our tests": "We compared about 680 of our results with about 3 defects for each 100 sites, in PBEsol, with the dilute limit by another method and program, which they needn't match exactly. In hosts with ample carriers, about 530 defects with no spin gave a median of 0.99 times that limit, with four fifths between 0.78 and 1.22 times, and all between 0.3 and 2.5. Another 70 weak scatterers, whose limit is under 5 µΩ·cm, gave 0.8 to 2.3 times, and 34 that were run with spin 0.2 to 1.9. In semimetals and other hosts with few carriers, 46 gave 0.1 to 3.3 times. That leaves out the cases that we call unresolved and ten whose guests lay in another place, and no larger amount was compared. The functionals share these errors, so their spread is no bound on them.", "lab check": "This method narrowly passed its lab check on crystals. r²SCAN (or PBEsol, for three with moments) was off by a factor of 1.32 on average, where our limit for passing is 1.35, against the measured residual resistivities of 21 crystals with 2 to 26% of vacancies or solutes. It gave 0.6 to 1.3 times the measured value, but 3.5 times for one nitride whose perfect crystal is unstable. It put in the right order all ten pairs that differ only in amount, and whose measured values differ by over 20%. None had interstitials or exchanged atoms, and none was of NiAl, TiN, Ru, Mo, Rh or Ir.", "doubts": ["Spin–orbit coupling, which these values lack, raised the resistivity of a lone defect of their sort by 25% in our other runs."], "results": {"r²SCAN": {"the residual resistivity, in µΩ·cm": 11.6, "the same from each cell alone, µΩ·cm": [11.7, 11.5, 11.6], "the same from η of 0.2 to 0.6 eV, µΩ·cm": 12.4, "the same for the perfect crystal, which should give zero, µΩ·cm": 0.1, "states at the Fermi level, per eV and atom": 0.82, "the perfect crystal's states there": 0.81}, "PBEsol": {"the residual resistivity, in µΩ·cm": 10.5, "the same from each cell alone, µΩ·cm": [10.5, 10.5, 10.5], "the same from η of 0.2 to 0.6 eV, µΩ·cm": 11.3, "the same for the perfect crystal, which should give zero, µΩ·cm": 0.1, "states at the Fermi level, per eV and atom": 0.86, "the perfect crystal's states there": 0.84}, "LDA": {"the residual resistivity, in µΩ·cm": 10.7, "the same from each cell alone, µΩ·cm": [10.7, 10.6, 10.7], "the same from η of 0.2 to 0.6 eV, µΩ·cm": 11.4, "the same for the perfect crystal, which should give zero, µΩ·cm": 0.1, "states at the Fermi level, per eV and atom": 0.86, "the perfect crystal's states there": 0.84}}, "the methods' range, as % of their mean": 10, "the resistivity over the number of defects for each 100 of all the sites, µΩ·cm": {"r²SCAN": 2.0, "PBEsol": 1.8, "LDA": 1.9}, "each element's rough share of the states at the Fermi level within the atoms' spheres, in r²SCAN, %": {"Ir": 95, "Mo": 5}, "the relaxed cells, in PBEsol": {"density, g/cm³": 21.9, "the perfect crystal's density, g/cm³": 22.6, "swelling over the perfect crystal with as many sites, % by volume (unsure by 0.5 points or more)": 0.3, "the largest principal strain of any cell against the perfect crystal, at equal volumes, % (unsure by up to 2 points)": 0.1, "rms move of the atoms from their sites, Å": 0.02, "shortest and typical distance from an atom of the first element to the nearest of the second, Å": {"Mo–Mo": [2.77, 3.48], "Mo–Ir": [2.65, 2.67], "Ir–Ir": [2.66, 2.69]}}, "the first cell": {"vectors, Å": [[3.842, -9.593, 9.6], [3.837, -7.677, -11.52], [13.435, 5.755, 0.004]], "atoms, Å": [["Mo", 17.3, -11.52, -1.92], ["Mo", 9.59, -7.66, -5.75], ["Mo", 11.49, -11.5, -0.05], ["Mo", 15.37, -7.66, 0.0], ["Mo", 13.48, -11.5, 1.96], ["Mo", 7.65, -3.88, -7.65], ["Mo", 5.76, -9.61, -3.84], ["Mo", 15.35, 0.01, -3.84], ["Mo", 15.35, 0.0, 0.0], ["Mo", 7.68, -1.92, -1.92], ["Mo", 7.65, -3.84, 3.81], ["Mo", 9.62, -3.85, 5.78], ["Ir", 17.27, -3.84, -9.6], ["Ir", 17.28, -5.76, -7.68], ["Ir", 17.29, -7.65, -5.76], ["Ir", 15.37, -11.53, -3.86], ["Ir", 17.27, -9.6, -3.82], ["Ir", 19.2, -7.69, -3.85], ["Ir", 15.37, -13.42, -1.93], ["Ir", 19.18, -9.6, -1.91], ["Ir", 11.53, -5.76, -9.58], ["Ir", 13.42, -3.83, -9.61], ["Ir", 15.34, -1.93, -9.61], ["Ir", 9.61, -9.59, -7.69], ["Ir", 11.52, -7.7, -7.67], ["Ir", 13.45, -5.79, -7.66], ["Ir", 15.34, -3.86, -7.71], ["Ir", 9.6, -11.51, -5.76], ["Ir", 11.52, -9.62, -5.76], ["Ir", 13.44, -7.68, -5.75], ["Ir", 15.36, -5.76, -5.75], ["Ir", 17.29, -3.84, -5.75], ["Ir", 9.61, -13.45, -3.84], ["Ir", 11.53, -11.51, -3.84], ["Ir", 13.44, -9.6, -3.84], ["Ir", 15.34, -7.7, -3.83], ["Ir", 17.28, -5.75, -3.83], ["Ir", 9.59, -15.35, -1.92], ["Ir", 11.52, -13.43, -1.91], ["Ir", 13.43, -11.52, -1.91], ["Ir", 15.35, -9.6, -1.91], ["Ir", 17.26, -7.68, -1.91], ["Ir", 15.35, -11.51, -0.01], ["Ir", 17.27, -9.59, 0.01], ["Ir", 19.2, -7.69, 0.02], ["Ir", 5.73, -7.68, -9.61], ["Ir", 7.68, -5.75, -9.59], ["Ir", 9.57, -3.8, -9.59], ["Ir", 5.76, -9.58, -7.66], ["Ir", 7.67, -7.66, -7.67], ["Ir", 9.6, -5.76, -7.68], ["Ir", 11.5, -3.84, -7.69], ["Ir", 13.43, -1.92, -7.68], ["Ir", 15.35, -0.01, -7.67], ["Ir", 5.75, -11.51, -5.75], ["Ir", 7.69, -9.59, -5.76], ["Ir", 11.51, -5.77, -5.77], ["Ir", 13.45, -3.83, -5.76], ["Ir", 15.35, -1.91, -5.75], ["Ir", 7.64, -11.49, -3.84], ["Ir", 9.6, -9.59, -3.86], ["Ir", 11.49, -7.66, -3.87], ["Ir", 13.44, -5.76, -3.84], ["Ir", 15.35, -3.84, -3.86], ["Ir", 7.67, -13.42, -1.93], ["Ir", 9.58, -11.52, -1.89], ["Ir", 11.52, -9.6, -1.92], ["Ir", 13.45, -7.64, -1.89], ["Ir", 15.36, -5.76, -1.91], ["Ir", 17.28, -3.84, -1.92], ["Ir", 7.66, -15.37, 0.0], ["Ir", 9.62, -13.42, 0.01], ["Ir", 13.44, -9.61, 0.0], ["Ir", 17.27, -5.77, 0.0], ["Ir", 15.34, -9.59, 1.9], ["Ir", 17.29, -7.65, 1.93], ["Ir", 3.84, -7.69, -7.66], ["Ir", 5.77, -5.73, -7.71], ["Ir", 5.75, -7.69, -5.74], ["Ir", 7.68, -5.78, -5.77], ["Ir", 9.59, -3.83, -5.78], ["Ir", 11.52, -1.94, -5.77], ["Ir", 13.44, 0.0, -5.75], ["Ir", 7.68, -7.69, -3.83], ["Ir", 9.6, -5.77, -3.84], ["Ir", 11.51, -3.86, -3.82], ["Ir", 13.46, -1.91, -3.82], ["Ir", 5.76, -11.51, -1.93], ["Ir", 7.67, -9.59, -1.93], ["Ir", 9.6, -7.68, -1.92], ["Ir", 11.53, -5.78, -1.92], ["Ir", 13.44, -3.84, -1.92], ["Ir", 15.35, -1.9, -1.91], ["Ir", 7.68, -11.51, 0.0], ["Ir", 9.63, -9.59, 0.02], ["Ir", 11.52, -7.68, 0.01], ["Ir", 13.44, -5.77, 0.01], ["Ir", 15.34, -3.85, 0.03], ["Ir", 7.68, -13.44, 1.92], ["Ir", 9.62, -11.52, 1.92], ["Ir", 11.53, -9.63, 1.92], ["Ir", 13.44, -7.68, 1.91], ["Ir", 15.36, -5.78, 1.92], ["Ir", 17.27, -3.84, 1.92], ["Ir", 13.43, -9.6, 3.83], ["Ir", 15.36, -7.68, 3.84], ["Ir", 17.27, -5.76, 3.84], ["Ir", 3.84, -5.76, -5.74], ["Ir", 5.75, -3.81, -5.76], ["Ir", 7.69, -1.93, -5.79], ["Ir", 3.84, -7.67, -3.84], ["Ir", 5.77, -5.75, -3.86], ["Ir", 7.67, -3.83, -3.83], ["Ir", 9.59, -1.92, -3.83], ["Ir", 11.51, -0.01, -3.86], ["Ir", 13.45, 1.9, -3.84], ["Ir", 5.74, -7.68, -1.92], ["Ir", 7.67, -5.76, -1.93], ["Ir", 9.58, -3.81, -1.91], ["Ir", 11.52, -1.91, -1.93], ["Ir", 13.45, 0.0, -1.92], ["Ir", 5.78, -9.59, -0.01], ["Ir", 7.66, -7.67, -0.02], ["Ir", 9.59, -5.76, 0.0], ["Ir", 11.5, -3.84, -0.01], ["Ir", 13.44, -1.91, 0.0], ["Ir", 5.77, -11.5, 1.9], ["Ir", 7.67, -9.57, 1.92], ["Ir", 9.59, -7.67, 1.91], ["Ir", 11.51, -5.76, 1.92], ["Ir", 13.44, -3.84, 1.92], ["Ir", 15.35, -1.91, 1.9], ["Ir", 7.66, -11.51, 3.84], ["Ir", 9.61, -9.6, 3.84], ["Ir", 11.52, -7.66, 3.85], ["Ir", 13.44, -5.76, 3.85], ["Ir", 15.35, -3.84, 3.87], ["Ir", 13.46, -7.69, 5.76], ["Ir", 15.34, -5.74, 5.77], ["Ir", 17.29, -3.84, 5.75], ["Ir", 1.94, -3.85, -5.73], ["Ir", 3.82, -3.85, -3.82], ["Ir", 5.77, -1.9, -3.82], ["Ir", 7.68, 0.0, -3.82], ["Ir", 3.8, -5.78, -1.92], ["Ir", 5.77, -3.83, -1.92], ["Ir", 9.6, -0.01, -1.92], ["Ir", 11.54, 1.93, -1.92], ["Ir", 13.43, 3.83, -1.92], ["Ir", 3.83, -7.67, 0.0], ["Ir", 5.77, -5.74, 0.02], ["Ir", 7.68, -3.83, -0.01], ["Ir", 9.6, -1.92, 0.0], ["Ir", 11.51, 0.0, 0.01], ["Ir", 13.46, 1.89, 0.0], ["Ir", 5.75, -7.67, 1.92], ["Ir", 7.68, -5.76, 1.95], ["Ir", 9.58, -3.84, 1.93], ["Ir", 11.53, -1.92, 1.94], ["Ir", 13.45, 0.0, 1.91], ["Ir", 5.76, -9.59, 3.83], ["Ir", 7.68, -7.67, 3.85], ["Ir", 9.59, -5.72, 3.85], ["Ir", 11.51, -3.84, 3.85], ["Ir", 13.43, -1.91, 3.85], ["Ir", 15.36, -0.01, 3.82], ["Ir", 5.76, -11.5, 5.75], ["Ir", 7.68, -9.59, 5.76], ["Ir", 9.6, -7.68, 5.76], ["Ir", 11.51, -5.75, 5.76], ["Ir", 13.43, -3.83, 5.76], ["Ir", 15.35, -1.92, 5.76], ["Ir", 11.52, -7.66, 7.68], ["Ir", 13.44, -5.75, 7.69], ["Ir", 15.35, -3.83, 7.7], ["Ir", 1.92, -3.87, -1.92], ["Ir", 3.84, -1.93, -1.91], ["Ir", 5.76, 0.0, -1.92], ["Ir", 3.82, -3.85, -0.01], ["Ir", 5.78, -1.91, -0.01], ["Ir", 7.68, 0.01, -0.03], ["Ir", 9.6, 1.92, -0.01], ["Ir", 11.5, 3.86, 0.0], ["Ir", 3.84, -5.76, 1.9], ["Ir", 5.77, -3.85, 1.92], ["Ir", 7.68, -1.92, 1.93], ["Ir", 9.61, 0.01, 1.89], ["Ir", 11.52, 1.92, 1.91], ["Ir", 3.82, -7.69, 3.83], ["Ir", 5.78, -5.75, 3.87], ["Ir", 9.59, -1.95, 3.85], ["Ir", 11.52, 0.01, 3.86], ["Ir", 5.74, -7.69, 5.76], ["Ir", 7.69, -5.72, 5.76], ["Ir", 11.51, -1.93, 5.77], ["Ir", 5.75, -9.61, 7.68], ["Ir", 7.67, -7.69, 7.68], ["Ir", 9.59, -5.76, 7.68], ["Ir", 1.92, -1.91, 0.01], ["Ir", 3.84, -0.02, -0.01], ["Ir", 5.74, 1.89, 0.01], ["Ir", 1.93, -3.84, 1.91], ["Ir", 3.83, -1.91, 1.94], ["Ir", 5.76, 0.0, 1.92], ["Ir", 3.84, -3.84, 3.84], ["Ir", 3.84, -5.75, 5.76], ["Ir", 3.84, -7.67, 7.68], ["Ir", 3.84, -9.59, 9.6]]}, "run_times": ["relaxations with the learned potential PET-MAD, and not DFT, 4 runs (208 atoms): 32 to 37 s each on 4 vCPUs (AMD EPYC).", "PBEsol relaxation, in VASP, 4 runs (208 atoms): 1,725 to 2,735 s each on 32 vCPUs (AMD EPYC).", "r²SCAN single point with optical matrix elements, in VASP, 6 runs (208 atoms): 3,081 to 8,498 s each on 32 vCPUs (AMD EPYC, Intel Xeon).", "PBEsol single point with optical matrix elements, in VASP, 6 runs (208 atoms): 2,370 to 6,385 s each on 32 vCPUs (AMD EPYC, Intel Xeon).", "LDA single point with optical matrix elements, in VASP, 6 runs (208 atoms): 1,721 to 5,315 s each on 32 vCPUs (AMD EPYC, Intel Xeon)."]}